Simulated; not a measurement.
{"formula": "Y4PdAg", "space_group": "F-43m", "property": "electric field gradients and quadrupole couplings", "method": {"name": "r²SCAN", "program": "our DFT code", "known_error": "In our tests on 74 crystals, 83 quadrupole couplings of various elements lay typically 10% from the measured ones, and within 25% four times in five, though small ones can be far off."}, "notes": ["The gradients are for atoms at rest. Vzz is the tensor's principal value of largest size. A coupling is the size of eQVzz/h, for the isotope's tabulated quadrupole moment Q (Stone, IAEA, INDC(NDS)-0833, 2021). A site's number counts its element's sites in the structure's order.", "The gradient at Pd is what is left of large parts that cancel. In our repeats of gradients over 0.3 × 10²¹ V/m² that passed our other checks, our DFT code's and VASP's sizes differed by over a quarter at 3 of 36 sites of Pd and 12 of 55 of Pt."], "caution": "Some of these results are doubtful; see the notes after them.", "values": {"sites": {"Y1": {"Vzz_1e21_V_per_m2": -1.8, "asymmetry": 0.0}, "Y2": {"Vzz_1e21_V_per_m2": 1.59, "asymmetry": 0.27}, "Y3": {"Vzz_1e21_V_per_m2": -6.83, "asymmetry": 0.06}, "Pd": {"Vzz_1e21_V_per_m2": 12.9, "asymmetry": 0.0, "Vzz_axis": "along ⟨111⟩", "isotope": "105Pd", "quadrupole_coupling_size_MHz": 206, "highest_NQR_line_MHz": 61.8}, "Ag": {"Vzz_1e21_V_per_m2": 0.5, "asymmetry": 0.0}}}, "structure": {"cell": {"a": 13.578}, "sites": [["Y", "16e", 0.108, 0.108, 0.108], ["Y", "24f", 0.3155, 0, 0], ["Y", "24g", 0.5616, 0.25, 0.25], ["Pd", "16e", 0.8959, 0.8959, 0.8959], ["Ag", "16e", 0.3325, 0.3325, 0.3325]], "relaxed_in": "r²SCAN", "starting_structure": "a calculated one from the Alexandria database"}, "ground_state": {"method": "r²SCAN", "program": "our DFT code", "energy_above_hull_meV_per_atom": 3, "magnetic_order": "none"}, "notes_on_the_results": {"notes": ["Among the atoms of Pd, Vzz lies along 4 different directions.", "By Löwdin's projections, Pd's d orbitals hold 9.26 electrons, and dxy + dx²−y² − (dxz + dyz)/2 − dz² is −0.01, with z along the axis of Vzz. These counts move charge from anions to cations, so they compare only between sites with like neighbours, and to about 0.03 electron. A positive imbalance makes Vzz more positive, but uneven p orbitals, which aren't counted, often outweigh it.", "At Y1, Y2, Y3 and Ag, a coarser mesh of k-points may change the gradient by up to a quarter, or by 0.04 × 10²¹ V/m² where it is small."]}, "run_times": {"this_property": ["Our DFT code, r²SCAN single point with electric field gradients (24 atoms, 7×7×7 k-mesh): 47 s on 16 vCPUs (Intel Xeon).", "Our DFT code, r²SCAN single point with electric field gradients (24 atoms, 5×5×5 k-mesh): 54 s on 4 vCPUs (Intel Xeon).", "Our DFT code, r²SCAN single point (24 atoms, 5×5×5 k-mesh): 88 s on 4 vCPUs (Intel Xeon).", "Together these used 22 vCPU-minutes."]}}